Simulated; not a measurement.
{"material": "amorphous Sr₀.₉Si₀.₁O₀.₉₄N₀.₁ on monolayer WS₂", "family": "amorphous insulators on monolayer channels", "design": {"channel": "WS2", "host": "Sr", "guest": "Si", "share": 0.1, "nitrogen": 0.1}, "what": "band alignment of amorphous Sr₀.₉Si₀.₁O₀.₉₄N₀.₁ and monolayer WS₂, as the mean of 16 stacks", "method": "A stack is periodic, with one perfect trigonal prismatic sheet of 12 formula units between the two faces of a film of the insulator. The film was melted and quenched alone by the learned potential PET-MAD, with every mass set to 25 u, and four hydrogens on each face, which extra anions balance (two H₂O in an oxide). Restraints kept it within 21 Å, the anions apart, and each hydrogen on an anion near its face. That potential, with D3's dispersion, laid the sheet on the film and set the stack's height. Then r²SCAN+rVV10 relaxed its atoms for up to about eight steps at Γ, and r²SCAN at one other k-point lined up the sheet and the film's middle by the potentials at their atoms. The insulator's edges are medians over 5 cells of the glass alone, which PET-MAD quenched and r²SCAN relaxed. They are from PBE0 with 1/ε∞ of exact exchange, in one snapshot of PET-MAD's zero-point and 300 K vibrations. The sheet is cut from the 2H crystal, as r²SCAN+rVV10 relaxes that. Its edges are the free sheet's in HSE06, each moved as spin–orbit coupling moves r²SCAN's. The code is our DFT code, but for the crystal, the spin–orbit shifts and the glass's ε∞, which are VASP's. The optical permittivity is from r²SCAN in VASP.", "check_against_measurements": {"summary": "This method failed its check, against 20 barriers for holes by photoemission on MoS₂ and WS₂ of one or more layers. A change of insulator was 1.31 eV off (root mean square), where 0.5 was allowed and predicting no change gives 1.28. The values were 1.0 eV off, and the worst, one each of TiO₂ and ZnO, 2.5 eV. Three changes of channel on silica were 0.95 eV off, against 0.57. Six conduction edges by internal photoemission were from 0.4 eV too low to 1.4 eV too high. These figures are from before hydrogen was tethered to the anions in the melt. The channel's gap, which the barrier for electrons subtracts, is unchecked, as are the density, the permittivity and the bonds.", "properties": {}}, "caveats": ["The barriers rest on the dipoles of the film's faces, which the potential and the assumed amount of hydrogen set, and the standard errors leave that out. The potential feels no long-range field, and nothing keeps a film unpolarised. So a stack's barriers are for the film's middle, between faces whose own can differ by 2 eV. An insulator that is grown on a sheet may meet it quite differently, and its screening of the sheet's gap isn't included.", "A stack has a gap if r²SCAN gives it over 0.3 eV at its one k-point. The others are averaged in, and the mean is unsound if they are the majority.", "By our own rule, a cell is partly crystallised if its cations' strongest Bragg peak is over half a perfect crystal's. Glassy ones have 0.15 to 0.4 of it, and some lie between.", "The hybrid's gaps of these glasses can miss those of real films by about 2 eV either way. Silica's is 9.9 eV against a measured 8.9 (Afanas'ev and Stesmans, 2000).", "The quick quench leaves defects in some films, such as molecules of water, or silicon with under four anions."], "percent_of_stacks_with_a_gap": 12.5, "channel_gap_ev": 2.09, "values": {"electron_barrier_ev": null, "hole_barrier_ev": null, "insulator_gap_ev": 2.962}, "standard_errors_of_sampling": {"electron_barrier_ev": 0.204, "hole_barrier_ev": 0.218, "insulator_gap_ev": 0.163}, "standard_deviation_between_stacks_ev": 0.666, "with_the_glass_edges_from": {"r2scan": {"electron_barrier_ev": null, "hole_barrier_ev": null}, "hse06": {"electron_barrier_ev": null, "hole_barrier_ev": null}, "dielectric_dependent_pbe0_at_rest": {"electron_barrier_ev": null, "hole_barrier_ev": null}}, "partly_crystallised_but_counted_with_the_rest": {"stacks": "3 of 16", "cells_of_the_glass": "0 of 5"}, "estimate_for_four_sheets": {"how": "No such stack was calculated. Four free sheets' edges are placed by the potentials at their outermost sheet's atoms, in the monolayer's line-up. They are from a 6×6 k-mesh, which can widen the gap by about 0.1 eV.", "electron_barrier_ev": null, "hole_barrier_ev": null, "channel_gap_ev": 1.674}, "definitions": "The barrier for holes is the channel's valence edge less the insulator's, and that for electrons is the insulator's conduction edge less the channel's. By our own rule, the glass's valence edge passes over one filled level for every 20 anions, which in oxides usually puts it 0.2 to 0.7 eV under the highest, and with nitrogen can put it further. Its conduction edge passes over up to as many empty levels that are spread over fewer than ten atoms.", "notes_on_the_results": {"why_null": "Most of this design's stacks have no gap, so charge can cross their interfaces and pin the line-up. The mean barriers are left null, as are those of each stack with no gap."}, "run_times": ["r²SCAN and HSE06 on the channel in our DFT code, 2 runs (3 to 12 atoms): 22 to 28 s each on 16 vCPUs (AMD EPYC, Intel Xeon).", "melt, quench and vibrations of the glass with PET-MAD, 6 runs (102 atoms): 2,215 to 2,663 s each on 4 vCPUs (AMD EPYC).", "r²SCAN relaxation of the glass in our DFT code, 5 runs (102 atoms): 178 to 888 s each on 16 vCPUs (AMD EPYC, Intel Xeon).", "levels of the glass in our DFT code, once with HSE06 and twice with dielectric-dependent PBE0, 5 runs (102 atoms): 378 to 586 s each on 16 vCPUs (AMD EPYC, Intel Xeon).", "r²SCAN relaxation of the glass in our DFT code, with no result: 641 s on 16 vCPUs (AMD EPYC).", "melt and quench of the film with PET-MAD, 16 runs (125 atoms): 1,751 to 2,594 s each on 4 vCPUs (AMD EPYC).", "relaxation of the sheet on the film with PET-MAD and D3, 16 runs (161 atoms): 197 to 983 s each on 4 vCPUs (AMD EPYC, Intel Xeon).", "r²SCAN+rVV10 relaxation of the stack in our DFT code, 16 runs (161 atoms): 87 to 239 s each on 16 vCPUs (AMD EPYC, Intel Xeon)."]}